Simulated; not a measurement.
{"fragment": "SiHCH3", "formula": "SiCH4", "face": "PtSi(011)", "about": "Part of a network of reactions for the thermal atomic layer deposition of PtSi on itself. The slab was cut from the crystal at rev-vdW-DF2's lattice (a = 5.657, b = 3.626, c = 5.967 Å), and is 8.2 Å thick, with its lowest 50% of atoms held and Si outermost. In rev-vdW-DF2 it had the lowest surface energy of 37 endings of 9 low-index faces that aren't polar, each in its smallest cell, at chemical potentials midway between those of the film's equilibria with its two neighbouring solids. In rev-vdW-DF2's tests of this slab with Cl, CO and an adatom, a finer k-mesh than the energies' moved an energy of adsorption by up to 0.02 eV (1.4%), and more held layers by 0.11 eV (9.7%), where the percentages are of those energies' mean size.", "method": "Plane-wave PAW DFT. rev-vdW-DF2 made the structures and vibrations, from starts that learned potentials proposed, and r²SCAN+rVV10, optB88-vdW and RPBE are single points on those structures. optB88-vdW is close kin to rev-vdW-DF2, so their agreement shows little, and RPBE has no dispersion, so it binds large fragments too weakly. A star marks what is adsorbed. Each fragment is alone in its cell on a clean face, where a film that grows is crowded and rough. Energies are electronic, with no zero-point energy unless they say so. The slab is Pt48Si48, with its lowest 48 atoms held, in a cell of 1.58 nm² by 25 Å, with a dipole correction. Its k-mesh is 2×2 shifted for structures and 2×2 shifted for energies, which are extrapolated from a Gaussian smearing of 0.2 eV. Each energy had a search for lower electronic states. rev-vdW-DF2's also tested for a magnet, and the other methods have spin only where it found one. Free molecules and solids were relaxed in rev-vdW-DF2 too, in cells and meshes of their own, and each method has one cutoff for them and the slab. Atoms count as bonded within 1.22 times the sum of their covalent radii plus 0.1 Å, and hollows of different stacking aren't told apart. Wavenumbers are with the slab held still, so by the reduced mass the stretch of a bond to one of its atoms is too low, by up to about half where that atom is much the lighter.", "search": "The learned potential PET-MAD relaxed 40 starts, which were made by docking it at random sites. It then tried 16 changes to the lowest. Another learned potential relaxed 96 more starts. DFT relaxed 5 of the proposed structures.", "known_errors": ["Against 9 binding energies of H, O and small molecules on Ru, Rh and Ir, derived from measurements, the mean absolute error was 0.33 eV (29% of the mean size) in rev-vdW-DF2, 0.49 (43%) in r²SCAN+rVV10, 0.33 (29%) in optB88-vdW and 0.29 (25%) in RPBE. In rev-vdW-DF2, all of them were too strong. RPBE's error is mostly that of NH₃ and two alkanes, which it binds too weakly or not at all. In rev-vdW-DF2, 7 differences between them of over 0.2 eV (0.61 on average) were 25% off, and 100% had the right sign. So rev-vdW-DF2 missed our pass mark (0.2 eV and 25%, with differences under 50% off and 85% right in sign). Trends between faces are barely tested. No measured case had a halogen, a precursor or a large ligand, or was on Mo or a compound.", "A random 75 early fragments were searched again, about three times as hard and from another seed. In rev-vdW-DF2 that found a state over 0.1 eV lower (3% of a mean formation energy) in 6 of them, by at most 0.8 eV. The larger ones among them had had about 50 to 65 starts on PET-MAD, where later ones have 112."], "formation_energy_eV": {"reaction": "CH4(g) + SiH4(g) → SiHCH3* + 2 H2(g)", "rev-vdW-DF2": -0.38, "r²SCAN+rVV10": -0.47, "optB88-vdW": -0.32, "RPBE": 0.23, "range": "0.70 eV, 200% of their mean size (0.15 eV without RPBE)", "signs": "differ, but only by RPBE's"}, "in_rev-vdW-DF2": {"bonded": "Si to 1 Pt and 1 Si", "bonds_to_the_slab_Å": {"Si5–Si(s)": [2.31], "Si5–Pt(s)": [2.48]}, "own_bonds_Å": {"C1–H2": 1.1, "C1–H3": 1.1, "C1–H4": 1.1, "C1–Si5": 1.87, "Si5–H6": 1.5}, "bader_charge_e": 0.46, "bader_charges_e": {"C1": -0.73, "H2": 0.03, "H3": 0.03, "H4": 0.03, "Si5": 1.75, "H6": -0.65}, "work_function_eV": {"clean": 5.07, "with_it": 4.8}, "d_band_centre_of_the_bonded_atoms_when_clean_eV": -3.52, "largest_move_of_a_slab_atom_Å": 0.13, "wavenumbers_cm-1": "58 104 147 171 208 305 532 641 698 740 859 1222 1388 1393 2101 2935 3011 3033", "poses_and_their_eV_above_it_on_the_structures_mesh": [["Si to 1 Pt and 1 Si", 0.0], ["Si to 2 Pt and 1 Si", 0.03], ["Si to 2 Si", 0.1], ["Si to 2 Si", 0.11]], "structure_Å": "C1 0.00 0.00 2.44; H2 0.46 0.20 3.41; H3 -0.13 0.95 1.89; H4 -1.00 -0.44 2.60; Si5 1.07 -1.19 1.47; H6 1.57 -2.30 2.35; Pt(s) 0.64 -1.85 -0.88; Si(s) 2.77 -0.56 0.03"}, "run_times": ["a search for a fragment's poses with the learned potential PET-MAD (102 atoms): 164 s on 16 vCPUs (AMD EPYC).", "relaxations with a learned potential, and not DFT (102 atoms): 12 s on one shared H100.", "rev-vdW-DF2 relaxation of a slab, 6 runs (96 to 102 atoms): 43 to 884 s each on 16 vCPUs (AMD EPYC, Intel Xeon).", "rev-vdW-DF2 single point on a slab, with a search for lower electronic states, 3 runs (96 to 102 atoms): 25 to 414 s each on 16 vCPUs (AMD EPYC, Intel Xeon).", "r²SCAN+rVV10 single point on a slab, with a search for lower electronic states, 2 runs (96 to 102 atoms): 137 to 154 s each on 16 vCPUs (AMD EPYC).", "optB88-vdW single point on a slab, with a search for lower electronic states, 2 runs (96 to 102 atoms): 42 to 78 s each on 16 vCPUs (AMD EPYC, Intel Xeon).", "RPBE single point on a slab, with a search for lower electronic states, 2 runs (96 to 102 atoms): 25 to 40 s each on 16 vCPUs (AMD EPYC).", "rev-vdW-DF2 force constants of an adsorbate by finite differences in the DFT code (102 atoms): 656 s on 16 vCPUs (AMD EPYC)."]}